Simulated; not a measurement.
{"case": "P in place of Si at the interface of PtSi(001) on Si(001)", "method": "The results below are calculated by density functional theory, and not measured. Each follows the name of its functional. The learned potential PET-MAD relaxed 322 starting structures. From its lowest and displacements of the best, r²SCAN in our DFT code (PAW, 500 eV, Gaussian smearing of 0.1 eV) relaxed 35 to 0.02 eV/Å on a shifted 2×2 k-mesh, and gave the listed sites' values on 4×4. The slab has a dipole correction. Its two ends are held, at the distance that PET-MAD's relaxation or else the clean cell gave, unless r²SCAN's stress across it was over 0.3 GPa and so reset that. HSE06, also in our DFT code, ran on the whole cell at r²SCAN's structures. Its value is its difference from r²SCAN on 2×2, added to r²SCAN's. Taking that on 2×2 with another shift instead moves the energies and shifts that are given by up to 0.02 eV. For 2 of HSE06's sites our DFT code warned that a state with a gap or unpaired electrons might lie lower, which wasn't pursued. Band edges are the bulk crystal's in the same functional, placed in the cell by the potential at its atoms. A site has spin only where a moment is given. Nothing has spin–orbit coupling.", "check_against_measurements": "This method failed its check against measurements: r²SCAN missed 14 segregation and partition energies at silicides and germanides by 0.46 eV (root mean square), against 0.28 eV for guessing zero, though nearly all of those rest on one study each and about half weren't at equilibrium. Its shifts at the lowest site missed 22 measured changes in the effective barrier, mostly at unknown densities of dopant, by 0.26 eV, against 0.29 eV for guessing no change, and had the right sign for only 11 of the 15 that were 0.1 eV or more. No measurement tested the segregation energy from the semiconductor's interior, which site is lowest, the barriers themselves, or any value in HSE06 or at the lower density.", "numerical_checks": "In 24 cases at contacts, r²SCAN single points in VASP came within 0.08 eV of our DFT code's for one segregation energy each and any shift, and a finer k-mesh moved those by up to 0.04 eV. A longer search found no lower site for that energy but for a form of Se in Si that only a dense sheet can take. A slab thinner by a fifth moved four dopants' energies at one contact by up to 0.07 eV from the semiconductor's interior and 0.13 eV from the metal's.", "limits": "This is one ordered interface at 0 K, with one dopant atom in each cell. It has no steps, dislocations, vacancies, clusters or second phases, which can dominate a real sample, and nothing tests whether so much of the dopant would dissolve.", "interface": "Calculated figures here are r²SCAN's, unless another method is named. PtSi (MnP type, space group Pnma, with a = 5.61, b = 3.61 and c = 5.95 Å before straining) is laid with its (001) face on Si(001), and its [0 1 0] direction along the semiconductor's [1 0 0]. The semiconductor has r²SCAN's own lattice, and the contact is strained to fit it, by +0.5% along that direction and −3.0% across it. That leaves it under a mean compression of 2.9 GPa, which a relaxed film lacks. That stress raises a dopant's energy inside the contact by about 0.09 eV for each 5 Å³ that it adds, and does the opposite for one that shrinks the crystal. This orientation was picked because it fits a small cell, and needn't be the one in which a real film grows. Inside the contact, atoms have relaxed 0.07 Å (root mean square) off the strained crystal's sites. The Si ends in a plane of 8 Si, with 2 bonds between those atoms. The next plane has 2 Si, and the one over it 6 Si. The bonds from the semiconductor to the contact, up to 1.2 times the sum of the covalent radii, are 10 Si–Si of 2.32 to 2.49 Å and 2 Si–Pt of 2.44 Å. The contact lacks 1 Pt, whose site 2.6 Å over the boundary is empty. The slab has 29 Å of the semiconductor under 15 Å of the contact. The contact's far face is held on the strained crystal's sites, and is bare. Hydrogen closes every bond of the semiconductor's far face. The learned potential PET-MAD searched over where each crystal ends and how the two lie, with single atoms of Pt and Si added or removed, and r²SCAN relaxed 10 of its lowest structures. The lowest of those was taken. Short anneals with that potential then found no lower arrangement of the same atoms. The search may have missed a lower structure, and kept only abrupt ones, so any mixing or further reaction of the two crystals is left out. The structure wasn't compared with a measured one.", "definitions": "The segregation energy is that of the cell with P on the lowest site found at the interface, less that with it on the lowest found in one side's interior, both in place of Si. It is negative where the dopant prefers the interface, which reaches from about 3.7 Å under the boundary to 3.6 Å over it. The boundary is the height at which Si, below, meets PtSi. The energies in sites count from that lowest site at the interface. Every cell is neutral and has one dopant, so in an interior too the dopants form a sheet. Its carriers can pass to the other side, 1 to 2 nm away, so that reference isn't a bulk crystal's at a set Fermi level. The shift is the doped cell's barrier for electrons less the clean cell's, from the electrostatic potential at the deep atoms of each side, so that it includes any band bending in the first 1 to 2 nm. The barrier for holes changes by as much the other way. A barrier lies between the Fermi level and a band edge of bulk Si, and is negative where the Fermi level is in that band. P was also tried in place of Pt or as an interstitial, with DFT only where the potential put that near the lowest. Sites that replace different atoms are compared at the chemical potentials that the crystals Si and PtSi set.", "warnings": ["There is no value at a lower density, so how far the results are from a lone dopant's is untested.", "Some of these results are doubtful; see the notes after them."], "dopant_density_in_1e14_per_cm2": 0.84, "segregation_energy_eV": {"from the interior of Si": {"r2SCAN": -0.91, "HSE06": -0.98}, "from the interior of PtSi": {"r2SCAN": -1.82, "HSE06": -2.02}}, "electron_barrier_shift_eV": {"r2SCAN": -0.17, "HSE06": -0.25}, "lowest_site_at_the_interface": {"relaxed_in": "r2SCAN", "place": "the first atomic layer of Si", "sort": "in place of Si", "height_over_the_boundary_A": -0.8, "neighbours": "4 Si at 2.29 to 2.36 Å", "replaces_atom": 167}, "partition_energy_eV": {"inside PtSi less inside Si": {"r2SCAN": 0.92, "HSE06": 1.05}}, "barriers_eV": {"r2SCAN": {"clean": {"for electrons": 0.75, "for holes": 0.03}, "doped": {"for electrons": 0.58, "for holes": 0.2}}, "HSE06": {"clean": {"for electrons": 1.0, "for holes": 0.15}, "doped": {"for electrons": 0.75, "for holes": 0.4}}}, "sites": [{"relaxed_in": "r2SCAN", "place": "the interior of Si", "sort": "in place of Si", "height_over_the_boundary_A": -15.6, "neighbours": "4 Si at 2.34 to 2.35 Å", "replaces_atom": 83, "counts_as_the_interface": false, "energy_eV": {"r2SCAN": 0.91, "HSE06": 0.98}, "raises_the_upper_ends_levels_against_the_lowers_by_eV": {"r2SCAN": 0.86}}, {"relaxed_in": "r2SCAN", "place": "the seventh atomic layer of Si", "sort": "in place of Si", "height_over_the_boundary_A": -8.8, "neighbours": "4 Si at 2.34 to 2.35 Å", "replaces_atom": 151, "counts_as_the_interface": false, "energy_eV": {"r2SCAN": 0.68}, "raises_the_upper_ends_levels_against_the_lowers_by_eV": {"r2SCAN": 0.81}}, {"relaxed_in": "r2SCAN", "place": "the third atomic layer of Si", "sort": "in place of Si", "height_over_the_boundary_A": -3.5, "neighbours": "4 Si at 2.31 to 2.34 Å", "replaces_atom": 160, "counts_as_the_interface": true, "energy_eV": {"r2SCAN": 0.2, "HSE06": 0.15}, "electron_barrier_shift_eV": {"r2SCAN": -0.37, "HSE06": -0.48}}, {"relaxed_in": "r2SCAN", "place": "the second atomic layer of Si", "sort": "in place of Si", "height_over_the_boundary_A": -2.1, "neighbours": "4 Si at 2.31 to 2.41 Å", "replaces_atom": 186, "counts_as_the_interface": true, "energy_eV": {"r2SCAN": 0.08, "HSE06": 0.03}, "electron_barrier_shift_eV": {"r2SCAN": -0.26, "HSE06": -0.34}}, {"relaxed_in": "r2SCAN", "place": "the first atomic layer of Si", "sort": "in place of Si", "height_over_the_boundary_A": -0.9, "neighbours": "4 Si at 2.32 to 2.47 Å", "replaces_atom": 177, "counts_as_the_interface": true, "energy_eV": {"r2SCAN": 0.12}, "electron_barrier_shift_eV": {"r2SCAN": -0.16}}, {"relaxed_in": "r2SCAN", "place": "the first atomic layer of Si", "sort": "in place of Si", "height_over_the_boundary_A": -0.8, "neighbours": "4 Si at 2.29 to 2.36 Å", "replaces_atom": 167, "counts_as_the_interface": true, "energy_eV": {"r2SCAN": 0.0, "HSE06": 0.0}, "electron_barrier_shift_eV": {"r2SCAN": -0.17, "HSE06": -0.25}}, {"relaxed_in": "r2SCAN", "place": "the first atomic layer of Si", "sort": "in place of Si", "height_over_the_boundary_A": -0.7, "neighbours": "4 Si at 2.30 to 2.38 Å", "replaces_atom": 157, "counts_as_the_interface": true, "energy_eV": {"r2SCAN": 0.11}, "electron_barrier_shift_eV": {"r2SCAN": -0.18}}, {"relaxed_in": "r2SCAN", "place": "the interior of PtSi", "sort": "in place of Si", "height_over_the_boundary_A": 7.2, "neighbours": "5 Pt at 2.37 to 2.53 Å", "replaces_atom": 308, "counts_as_the_interface": false, "energy_eV": {"r2SCAN": 1.83}}, {"relaxed_in": "r2SCAN", "place": "the interior of PtSi", "sort": "in place of Si", "height_over_the_boundary_A": 7.2, "neighbours": "6 Pt at 2.36 to 2.82 Å", "replaces_atom": 243, "counts_as_the_interface": false, "energy_eV": {"r2SCAN": 1.82, "HSE06": 2.02}}], "change_in_an_electrons_potential_energy": {"about": "In r²SCAN, with the dopant on that lowest site: the median over the other atoms in slices of 4 Å, against the deep atoms of Si.", "height_over_the_boundary_A": [-29, -27, -22, -18, -14, -10, -6, -2, 2, 6, 10, 14], "eV": [0.0, 0.0, 0.0, 0.0, 0.0, -0.01, -0.01, 0.02, 0.13, 0.16, 0.17, 0.18]}, "structures": {"about": "Cartesian positions in Å, both relaxed in r²SCAN. The doped one has the lowest site at the interface, and began from PET-MAD's relaxed structure. Atoms count from 1.", "cell": [[7.6993, 7.6993, 0.0], [-7.6993, 7.6993, 0.0], [0.0, 0.0, 58.7705]], "boundary_z": 37.02, "held_atoms": [1, 2, 9, 10, 17, 18, 25, 26, 33, 34, 41, 42, 49, 50, 57, 58, 65, 66, 67, 68, 69, 70, 71, 72, 73, 74, 75, 76, 77, 78, 79, 80, 245, 246, 247, 248, 258, 259, 260, 261, 271, 272, 273, 274, 284, 285, 286, 287, 297, 298, 299, 300, 310, 311, 312, 313], "clean": ["Si 7.388 7.701 7.873", "Si 0.037 1.927 9.159", "Si -5.742 5.777 10.518", "Si -5.779 7.702 11.878", "Si 3.845 11.553 13.239", "Si -3.850 5.779 14.600", "Si -1.925 1.930 15.961", "Si -1.925 3.855 17.322", "Si -0.311 3.851 7.873", "Si 0.037 5.776 9.159", "Si -5.742 9.627 10.518", "Si 1.921 3.853 11.878", "Si -3.854 7.703 13.239", "Si -3.850 9.629 14.600", "Si -1.925 5.780 15.960", "Si -1.925 7.705 17.322", "Si 3.539 11.551 7.873", "Si -3.813 5.776 9.159", "Si -1.892 1.928 10.518", "Si -1.929 3.853 11.878", "Si 7.695 7.703 13.239", "Si -0.001 1.929 14.599", "Si -5.775 5.780 15.960", "Si -5.775 7.705 17.321", "Si -4.161 7.701 7.873", "Si -3.813 9.626 9.159", "Si -1.892 5.777 10.518", "Si -1.929 7.702 11.878", "Si -0.004 3.854 13.239", "Si 0.000 5.779 14.599", "Si 1.924 1.930 15.960", "Si 1.924 3.855 17.322", "Si 3.538 3.851 7.873", "Si 3.886 5.776 9.159", "Si -1.892 9.627 10.518", "Si -1.929 11.552 11.878", "Si -0.004 7.703 13.239", "Si -0.001 9.629 14.599", "Si 1.924 5.780 15.961", "Si 1.924 7.705 17.322", "Si 3.538 7.701 7.873", "Si 3.886 9.626 9.159", "Si -1.892 13.477 10.518", "Si 5.770 7.702 11.878", "Si -0.004 11.553 13.239", "Si -0.001 13.478 14.599", "Si 1.924 9.629 15.960", "Si 1.924 11.555 17.322", "Si -0.311 7.701 7.873", "Si 0.037 9.626 9.159", "Si 1.957 5.777 10.518", "Si 1.921 7.703 11.878", "Si 3.845 3.854 13.239", "Si 3.849 5.779 14.600", "Si -1.925 9.629 15.961", "Si -1.925 11.555 17.322", "Si -0.311 11.551 7.873", "Si 0.037 13.476 9.159", "Si 1.957 9.627 10.518", "Si 1.921 11.552 11.878", "Si 3.845 7.703 13.239", "Si 3.849 9.629 14.600", "Si 5.774 5.780 15.960", "Si 5.774 7.705 17.322", "H 5.915 7.701 7.670", "H -7.444 7.701 6.500", "H 0.256 3.851 6.500", "H -1.784 3.851 7.670", "H -3.594 3.851 6.500", "H 2.065 11.551 7.670", "H -3.594 7.701 6.500", "H -5.634 7.701 7.670", "H 2.065 3.851 7.670", "H -3.594 11.551 6.500", "H 4.105 7.701 6.500", "H 2.065 7.701 7.670", "H 0.256 7.701 6.500", "H -1.784 7.701 7.670", "H 0.256 11.551 6.500", "H -1.784 11.551 7.670", "Si 0.000 0.006 18.683", "Si 0.000 1.931 20.044", "Si -5.773 5.782 21.406", "Si -5.771 7.707 22.766", "Si -3.847 3.858 24.129", "Si -3.846 5.784 25.489", "Si -1.915 1.934 26.848", "Si -1.909 3.861 28.206", "Si 0.001 15.401 29.560", "Si 0.000 3.856 18.683", "Si 0.001 5.781 20.044", "Si 1.926 1.932 21.404", "Si 1.927 3.857 22.764", "Si -3.847 7.709 24.129", "Si -3.844 9.634 25.490", "Si -1.916 5.784 26.846", "Si -1.918 7.703 28.215", "Si 0.007 3.853 29.586", "Si -3.850 3.856 18.682", "Si -3.849 5.780 20.043", "Si -1.924 1.932 21.406", "Si -1.923 3.858 22.767", "Si 0.003 0.008 24.125", "Si 0.005 1.933 25.485", "Si -5.773 5.782 26.847", "Si -5.772 7.709 28.203", "Si 3.857 11.541 29.546", "Si -3.850 7.705 18.682", "Si -3.849 9.631 20.043", "Si -1.925 5.781 21.404", "Si -1.924 7.706 22.765", "Si 0.003 3.859 24.126", "Si 0.006 5.784 25.487", "Si 1.930 1.936 26.847", "Si 1.927 3.855 28.216", "Si -3.851 7.690 29.564", "Si 3.850 3.856 18.683", "Si 3.850 5.782 20.043", "Si -1.925 9.632 21.405", "Si -1.925 11.558 22.765", "Si 0.000 7.708 24.125", "Si -0.004 9.632 25.486", "Si 1.925 5.785 26.858", "Si 1.925 7.717 28.214", "Si 3.853 3.867 29.574", "Si 3.849 7.706 18.683", "Si 3.850 9.631 20.044", "Si 5.774 5.783 21.405", "Si 5.774 7.708 22.768", "Si -0.002 11.558 24.127", "Si 0.000 13.483 25.488", "Si 1.916 9.636 26.847", "Si 1.917 11.558 28.210", "Si 3.849 7.732 29.575", "Si 0.000 7.706 18.683", "Si 0.000 9.631 20.044", "Si 1.926 5.783 21.405", "Si 1.926 7.709 22.766", "Si 3.850 3.858 24.127", "Si 3.846 5.782 25.489", "Si -1.922 9.635 26.859", "Si -1.921 11.568 28.214", "Si 0.005 7.715 29.582", "Si 0.000 11.556 18.683", "Si 0.001 13.481 20.045", "Si 1.926 9.633 21.405", "Si 1.926 11.557 22.768", "Si 3.849 7.710 24.131", "Si 3.851 9.636 25.495", "Si 5.770 5.785 26.845", "Si 5.772 7.707 28.208", "Si -0.003 11.584 29.586", "Si -0.026 1.907 30.930", "Si 1.952 13.450 32.328", "Si -5.702 7.692 33.640", "Si -3.805 3.866 35.079", "Si -3.688 5.878 36.308", "Si 0.020 5.785 30.943", "Si -5.782 9.588 32.236", "Si 1.932 3.808 33.561", "Si -3.766 7.810 35.014", "Si -3.224 9.709 36.348", "Si -3.864 5.743 30.907", "Si 5.778 9.621 32.353", "Si -1.896 3.865 33.688", "Si -7.620 7.648 34.977", "Si 0.213 1.956 36.176", "Si -3.842 9.621 30.907", "Si -1.943 5.735 32.245", "Si -1.926 7.652 33.565", "Si 0.083 3.948 34.993", "Si 0.628 5.841 36.339", "Si 3.851 5.810 30.923", "Si -1.924 9.634 32.275", "Si -1.957 11.607 33.585", "Si -0.029 7.664 34.933", "Si -0.787 9.536 36.165", "Si 3.867 9.655 30.955", "Si 5.760 5.849 32.297", "Si 5.735 7.719 33.777", "Si -0.129 11.524 35.057", "Si -0.045 13.456 36.441", "Si 0.006 9.655 30.932", "Si 1.953 5.812 32.312", "Si 1.931 7.794 33.654", "Si 3.827 3.830 34.933", "Si 3.072 5.700 36.180", "Si 0.013 13.511 30.965", "Si 1.931 9.691 32.297", "Si 1.902 11.555 33.764", "Si 3.755 7.747 35.186", "Si 3.790 9.749 36.647", "Pt 0.093 6.270 38.673", "Pt 3.129 5.503 41.977", "Pt -2.775 11.153 42.594", "Pt 1.738 3.977 39.508", "Si 2.109 6.350 39.981", "Si 3.740 4.859 38.265", "Si -4.591 10.529 41.111", "Pt -3.806 10.092 38.690", "Pt -0.753 9.310 41.949", "Pt 1.087 7.320 42.585", "Pt -2.132 7.778 39.494", "Si -1.748 10.164 39.949", "Si -0.088 8.738 38.258", "Si -0.755 6.728 41.108", "Si 6.038 9.318 37.501", "Pt -2.739 3.463 39.058", "Pt 0.606 2.972 42.001", "Pt -5.290 8.627 42.569", "Pt -0.483 1.854 39.667", "Si -0.611 4.237 40.066", "Si 1.564 1.822 38.108", "Si -7.222 8.011 41.266", "Si 2.033 13.358 37.536", "Pt -6.547 7.315 39.065", "Pt -3.389 6.690 41.875", "Pt -1.451 4.789 42.484", "Si -4.453 7.938 39.997", "Si -2.215 5.683 38.151", "Si -3.489 4.249 41.149", "Pt 2.264 8.470 38.983", "Pt 5.771 8.152 41.946", "Pt -0.234 13.695 42.609", "Pt 4.494 6.758 39.697", "Si 4.357 9.133 40.195", "Si 6.459 7.060 38.195", "Si -2.095 13.064 41.233", "Pt -1.598 12.302 38.996", "Pt 1.892 11.986 41.955", "Pt 3.638 9.868 42.587", "Pt 0.654 10.643 39.713", "Si 0.496 13.011 40.188", "Si 2.595 11.126 38.342", "Si 1.773 9.237 41.227", "Si 1.165 4.891 43.258", "Pt -0.154 6.008 44.914", "Pt 3.211 5.586 47.955", "Pt -2.737 11.175 48.561", "Pt 1.944 4.250 45.627", "Si 1.220 4.907 49.340", "Si 1.852 6.658 46.273", "Si 3.841 4.803 44.258", "Si -4.641 10.587 47.260", "Pt -0.097 6.026 50.924", "Pt 1.828 4.101 51.614", "Si 1.853 6.643 52.270", "Si 3.778 4.718 50.268", "Si -2.737 8.671 43.203", "Pt -3.993 9.844 44.934", "Pt -0.635 9.436 47.956", "Pt 1.109 7.326 48.557", "Pt -1.909 8.081 45.610", "Si -2.631 8.755 49.337", "Si -2.002 10.489 46.275", "Si -0.016 8.648 44.250", "Si -0.800 6.741 47.256", "Pt -3.946 9.876 50.924", "Pt -2.021 7.951 51.614", "Si -1.996 10.492 52.270", "Si -0.071 8.567 50.268", "Si -1.404 2.366 43.216", "Pt -2.714 3.455 44.885", "Pt 0.645 3.017 47.959", "Pt -5.308 8.605 48.561", "Pt -0.613 1.698 45.609", "Si -1.346 2.341 49.339", "Si -0.722 4.101 46.263", "Si 1.294 2.256 44.241", "Si -7.219 8.039 47.262", "Pt -2.663 3.460 50.924", "Pt -0.738 1.535 51.614", "Si -0.713 4.076 52.270", "Si 1.212 2.151 50.268", "Si -5.297 6.191 43.237", "Pt -6.585 7.283 44.915", "Pt -3.208 6.861 47.957", "Pt -1.457 4.755 48.557", "Pt -4.468 5.541 45.592", "Si -5.197 6.188 49.341", "Si -4.574 7.943 46.271", "Si -2.571 6.098 44.188", "Si -3.363 4.194 47.247", "Pt -6.513 7.309 50.924", "Pt -4.588 5.385 51.614", "Si -4.563 7.926 52.270", "Si -2.638 6.001 50.268", "Si 3.737 7.454 43.221", "Pt 2.404 8.555 44.925", "Pt 5.777 8.159 47.954", "Pt -0.178 13.740 48.551", "Pt 4.525 6.826 45.604", "Si 3.786 7.479 49.333", "Si 4.422 9.238 46.248", "Si 6.399 7.413 44.230", "Si -2.083 13.161 47.250", "Pt 2.470 8.593 50.924", "Pt 4.395 6.668 51.614", "Si 4.420 9.209 52.270", "Si 6.345 7.284 50.268", "Si -0.152 11.267 43.215", "Pt -1.460 12.380 44.933", "Pt 1.931 12.009 47.949", "Pt 3.676 9.900 48.542", "Pt 0.671 10.666 45.599", "Si -0.060 11.325 49.337", "Si 0.550 13.070 46.258", "Si 2.553 11.247 44.225", "Si 1.770 9.313 47.250", "Pt -1.380 12.442 50.924", "Pt 0.545 10.517 51.614", "Si 0.570 13.059 52.270", "Si 2.495 11.134 50.268"], "doped": ["Si 7.388 7.701 7.898", "Si 0.037 1.927 9.184", "Si -5.742 5.776 10.543", "Si -5.780 7.701 11.902", "Si 3.844 11.550 13.263", "Si -3.853 5.775 14.623", "Si -1.928 1.925 15.984", "Si -1.928 3.850 17.344", "Si -0.311 3.851 7.898", "Si 0.037 5.776 9.184", "Si -5.742 9.626 10.543", "Si 1.919 3.851 11.902", "Si -3.855 7.700 13.263", "Si -3.853 9.625 14.623", "Si -1.928 5.775 15.983", "Si -1.929 7.700 17.344", "Si 3.539 11.551 7.898", "Si -3.813 5.776 9.184", "Si -1.893 1.926 10.543", "Si -1.930 3.851 11.902", "Si 7.693 7.700 13.262", "Si -0.003 1.926 14.623", "Si -5.778 5.775 15.983", "Si -5.778 7.700 17.344", "Si -4.161 7.701 7.898", "Si -3.813 9.626 9.184", "Si -1.892 5.776 10.543", "Si -1.930 7.701 11.902", "Si -0.006 3.851 13.263", "Si -0.003 5.775 14.623", "Si 1.922 1.926 15.983", "Si 1.921 3.850 17.344", "Si 3.538 3.851 7.898", "Si 3.886 5.776 9.184", "Si -1.892 9.626 10.543", "Si -1.930 11.550 11.902", "Si -0.006 7.700 13.262", "Si -0.003 9.625 14.623", "Si 1.922 5.775 15.983", "Si 1.921 7.700 17.344", "Si 3.538 7.701 7.898", "Si 3.886 9.626 9.184", "Si -1.893 13.475 10.543", "Si 5.769 7.701 11.902", "Si -0.006 11.550 13.263", "Si -0.003 13.475 14.623", "Si 1.921 9.625 15.983", "Si 1.921 11.550 17.344", "Si -0.311 7.701 7.898", "Si 0.037 9.626 9.184", "Si 1.957 5.776 10.543", "Si 1.919 7.701 11.902", "Si 3.844 3.851 13.263", "Si 3.847 5.775 14.623", "Si -1.928 9.625 15.984", "Si -1.929 11.550 17.344", "Si -0.311 11.551 7.898", "Si 0.037 13.476 9.184", "Si 1.957 9.626 10.543", "Si 1.919 11.550 11.902", "Si 3.844 7.700 13.263", "Si 3.847 9.625 14.623", "Si 5.771 5.775 15.983", "Si 5.771 7.700 17.344", "H 5.915 7.701 7.696", "H -7.444 7.701 6.525", "H 0.256 3.851 6.525", "H -1.784 3.851 7.695", "H -3.594 3.851 6.525", "H 2.065 11.551 7.695", "H -3.594 7.701 6.525", "H -5.634 7.701 7.696", "H 2.065 3.851 7.695", "H -3.594 11.551 6.525", "H 4.105 7.701 6.526", "H 2.065 7.701 7.695", "H 0.256 7.701 6.525", "H -1.784 7.701 7.695", "H 0.256 11.551 6.525", "H -1.784 11.551 7.695", "Si -0.004 0.000 18.705", "Si -0.005 1.924 20.065", "Si -5.778 5.774 21.428", "Si -5.778 7.700 22.787", "Si -3.853 3.848 24.148", "Si -3.852 5.774 25.507", "Si -1.926 1.923 26.872", "Si -1.921 3.853 28.228", "Si -0.006 15.388 29.574", "Si -0.004 3.850 18.705", "Si -0.004 5.775 20.066", "Si 1.921 1.924 21.425", "Si 1.920 3.848 22.785", "Si -3.852 7.700 24.148", "Si -3.850 9.625 25.510", "Si -1.924 5.773 26.864", "Si -1.926 7.690 28.233", "Si -0.001 3.842 29.600", "Si -3.854 3.850 18.704", "Si -3.854 5.774 20.065", "Si -1.929 1.924 21.427", "Si -1.929 3.849 22.787", "Si -0.004 0.000 24.147", "Si -0.003 1.924 25.509", "Si -5.780 5.771 26.863", "Si -5.778 7.695 28.220", "Si 3.844 11.533 29.570", "Si -3.854 7.699 18.704", "Si -3.854 9.624 20.064", "Si -1.929 5.773 21.426", "Si -1.930 7.698 22.785", "Si -0.003 3.848 24.147", "Si -0.001 5.774 25.505", "Si 1.925 1.925 26.867", "Si 1.921 3.845 28.235", "Si -3.858 7.672 29.583", "Si 3.846 3.850 18.705", "Si 3.845 5.775 20.066", "Si -1.929 9.624 21.425", "Si -1.931 11.549 22.785", "Si -0.006 7.699 24.145", "Si -0.012 9.622 25.507", "Si 1.918 5.773 26.875", "Si 1.917 7.704 28.231", "Si 3.848 3.858 29.594", "Si 3.845 7.700 18.705", "Si 3.846 9.625 20.065", "Si 5.770 5.776 21.427", "Si 5.769 7.700 22.789", "Si -0.008 11.548 24.147", "Si -0.007 13.473 25.506", "Si 1.910 9.625 26.867", "Si 1.910 11.548 28.228", "Si 3.837 7.714 29.597", "Si -0.004 7.699 18.705", "Si -0.004 9.625 20.065", "Si 1.921 5.775 21.427", "Si 1.920 7.701 22.787", "Si 3.845 3.848 24.146", "Si 3.839 5.772 25.507", "Si -1.930 9.624 26.880", "Si -1.929 11.559 28.233", "Si -0.001 7.701 29.599", "Si -0.004 11.550 18.705", "Si -0.004 13.475 20.067", "Si 1.921 9.625 21.426", "Si 1.920 11.548 22.789", "Si 3.843 7.701 24.151", "Si 3.844 9.626 25.514", "Si 5.763 5.774 26.863", "Si 5.761 7.693 28.229", "Si -0.009 11.573 29.602", "Si -0.035 1.894 30.941", "Si 1.933 13.446 32.360", "Si -5.708 7.704 33.666", "Si -3.817 3.857 35.099", "Si -3.693 5.872 36.320", "Si 0.013 5.770 30.959", "Si -5.789 9.577 32.240", "Si 1.929 3.775 33.590", "Si -3.764 7.799 35.026", "Si -3.215 9.694 36.354", "Si -3.875 5.733 30.940", "Si 5.767 9.607 32.361", "Si -1.913 3.838 33.709", "Si -7.636 7.651 35.001", "P 0.172 1.932 36.205", "Si -3.847 9.607 30.916", "Si -1.943 5.717 32.268", "Si -1.931 7.639 33.575", "Si 0.070 3.903 35.022", "Si 0.631 5.808 36.369", "Si 3.838 5.795 30.956", "Si -1.932 9.617 32.282", "Si -1.965 11.588 33.586", "Si -0.039 7.633 34.948", "Si -0.785 9.521 36.175", "Si 3.853 9.640 30.968", "Si 5.760 5.839 32.317", "Si 5.715 7.718 33.795", "Si -0.138 11.511 35.047", "Si -0.051 13.428 36.448", "Si -0.001 9.643 30.943", "Si 1.934 5.792 32.345", "Si 1.919 7.780 33.672", "Si 3.831 3.815 34.947", "Si 3.075 5.684 36.192", "Si 0.007 13.501 30.981", "Si 1.922 9.676 32.311", "Si 1.895 11.538 33.775", "Si 3.741 7.738 35.202", "Si 3.797 9.734 36.657", "Pt 0.095 6.278 38.679", "Pt 3.141 5.527 41.971", "Pt -2.779 11.158 42.579", "Pt 1.744 3.993 39.495", "Si 2.132 6.363 39.966", "Si 3.749 4.862 38.280", "Si -4.599 10.528 41.107", "Pt -3.829 10.075 38.671", "Pt -0.755 9.321 41.948", "Pt 1.087 7.332 42.583", "Pt -2.132 7.787 39.502", "Si -1.768 10.175 39.951", "Si -0.087 8.746 38.274", "Si -0.754 6.737 41.116", "Si 6.046 9.298 37.544", "Pt -2.731 3.476 39.064", "Pt 0.629 2.993 42.003", "Pt -5.286 8.624 42.584", "Pt -0.462 1.891 39.667", "Si -0.602 4.263 40.090", "Si 1.534 1.816 38.127", "Si -7.213 8.021 41.276", "Si 2.022 13.365 37.539", "Pt -6.554 7.323 39.070", "Pt -3.373 6.697 41.888", "Pt -1.449 4.795 42.495", "Si -4.456 7.926 40.032", "Si -2.220 5.695 38.164", "Si -3.484 4.255 41.161", "Pt 2.276 8.493 38.966", "Pt 5.792 8.175 41.940", "Pt -0.230 13.697 42.610", "Pt 4.518 6.780 39.691", "Si 4.357 9.149 40.209", "Si 6.497 7.045 38.207", "Si -2.090 13.073 41.229", "Pt -1.592 12.302 38.988", "Pt 1.895 11.985 41.959", "Pt 3.639 9.872 42.588", "Pt 0.652 10.653 39.717", "Si 0.498 13.020 40.205", "Si 2.606 11.137 38.362", "Si 1.775 9.239 41.223", "Si 1.181 4.909 43.260", "Pt -0.149 6.014 44.916", "Pt 3.215 5.589 47.957", "Pt -2.735 11.176 48.561", "Pt 1.946 4.255 45.630", "Si 1.222 4.909 49.341", "Si 1.857 6.664 46.274", "Si 3.843 4.802 44.256", "Si -4.639 10.592 47.261", "Pt -0.097 6.026 50.924", "Pt 1.828 4.101 51.614", "Si 1.853 6.643 52.271", "Si 3.778 4.718 50.268", "Si -2.730 8.679 43.213", "Pt -3.989 9.851 44.934", "Pt -0.631 9.440 47.958", "Pt 1.111 7.327 48.557", "Pt -1.905 8.085 45.617", "Si -2.629 8.757 49.337", "Si -2.000 10.494 46.277", "Si -0.014 8.651 44.252", "Si -0.797 6.743 47.260", "Pt -3.946 9.876 50.924", "Pt -2.021 7.951 51.614", "Si -1.996 10.492 52.271", "Si -0.071 8.567 50.268", "Si -1.390 2.379 43.219", "Pt -2.712 3.456 44.888", "Pt 0.648 3.019 47.958", "Pt -5.307 8.607 48.560", "Pt -0.609 1.702 45.607", "Si -1.344 2.341 49.339", "Si -0.720 4.106 46.265", "Si 1.298 2.263 44.244", "Si -7.218 8.042 47.261", "Pt -2.663 3.460 50.924", "Pt -0.738 1.535 51.614", "Si -0.713 4.076 52.271", "Si 1.212 2.151 50.268", "Si -5.292 6.193 43.239", "Pt -6.584 7.283 44.917", "Pt -3.206 6.863 47.957", "Pt -1.455 4.756 48.558", "Pt -4.466 5.542 45.595", "Si -5.197 6.190 49.340", "Si -4.572 7.946 46.271", "Si -2.568 6.104 44.200", "Si -3.362 4.196 47.250", "Pt -6.513 7.309 50.924", "Pt -4.588 5.385 51.614", "Si -4.563 7.926 52.271", "Si -2.638 6.001 50.268", "Si 3.753 7.465 43.221", "Pt 2.410 8.562 44.924", "Pt 5.779 8.161 47.952", "Pt -0.177 13.744 48.551", "Pt 4.525 6.827 45.601", "Si 3.789 7.481 49.335", "Si 4.424 9.242 46.252", "Si 6.402 7.416 44.230", "Si -2.081 13.165 47.249", "Pt 2.470 8.593 50.924", "Pt 4.395 6.668 51.614", "Si 4.420 9.209 52.271", "Si 6.345 7.284 50.268", "Si -0.148 11.270 43.219", "Pt -1.459 12.384 44.928", "Pt 1.930 12.011 47.948", "Pt 3.678 9.903 48.544", "Pt 0.669 10.667 45.602", "Si -0.058 11.328 49.338", "Si 0.550 13.073 46.259", "Si 2.555 11.249 44.232", "Si 1.772 9.315 47.251", "Pt -1.380 12.442 50.924", "Pt 0.545 10.517 51.614", "Si 0.570 13.059 52.271", "Si 2.495 11.134 50.268"]}, "notes_on_the_results": {"warnings": ["In r²SCAN the Fermi level of the clean cell lies at or past a band edge of Si. Carriers then limit the shift, which depends on the method's gap and the slab's thickness.", "In r²SCAN a site about halfway to the interior of Si differs from the like site there by −0.23 eV, so that reference depends on its depth or its neighbours."]}, "run_times": ["r²SCAN relaxation in our DFT code, 40 runs (313 to 314 atoms): 536 to 1,335 s each on 16 vCPUs (AMD EPYC).", "search of the dopant's sites with the learned potential PET-MAD (313 atoms): 2,411 s on 16 vCPUs (AMD EPYC).", "r²SCAN single point in our DFT code, 14 runs (2 to 313 atoms): 3 to 389 s each on 16 vCPUs (AMD EPYC).", "r²SCAN single point in our DFT code, 13 runs (313 atoms): 378 to 2,130 s each on 32 vCPUs (AMD EPYC).", "HSE06 single point in our DFT code, 12 runs (313 atoms): 323 to 917 s each on 60 vCPUs (AMD EPYC, Intel Xeon).", "r²SCAN band edges of a bulk crystal in our DFT code, 2 runs (2 atoms): 5 s each on 16 vCPUs (AMD EPYC).", "HSE06 band edges of a bulk crystal in our DFT code (2 atoms): 7 s on 16 vCPUs (AMD EPYC)."]}